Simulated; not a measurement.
{"formula": "Y4TiO4Se4", "space_group": "C2/m", "property": "point defect", "of": {"defect": "O vacancy", "site": ["O", "4i", 0.3173, 0, 0.59]}, "method": {"name": "DD-RSH-CAM supercell at one k-point, with the atoms held where r²SCAN left them after a search in PBEsol, and corrected for its size", "program": "Our DFT code for the hybrid's energies, with VASP 6.6.1 for the search and the defect's orbitals, our DFT code for the band gap and the permittivities, and pydefect 0.10.1 for the correction", "known_error": "Seven anion vacancies' levels were 0.2 eV from measured ones on average. Those checks against measurement, and any on this hybrid's levels in the notes, took its energies from VASP, and weren't repeated with our DFT code's, which are used here."}, "notes": ["Charges from +2 to 0 were calculated, in a supercell of 52 atoms whose images lie 9.6 Å apart. There, at one mean-value k-point, away from Γ, VASP relaxed six defect structures with PBEsol, and then, with r²SCAN, the best at each charge that the defect held. A relaxation stops, often at its first step in the second functional, once it is predicted to gain under 4 meV more in the first or 8 meV in the second, and that gain is counted. One that runs out of steps may have up to 50 meV left. The size correction (after Kumagai and Oba) uses a static permittivity taken as 15 to over 200 by axis. In our DFT code's perturbation theory with r²SCAN a polar vibration is imaginary, at 120i cm⁻¹, so the crystal has no static permittivity of its own, and that vibration is taken as real and very soft. Of two sites it is on the one that is lowest at a charge of +2, by 0.41 eV in PBEsol. Its other charges were started only there, and on another site its levels may differ."], "caution": "Some of these results are doubtful; see the notes after them.", "values": {"host_band_gap_eV": 1.56, "stable_charges": [2, 1, 0], "further_charges_may_be_stable": true, "transition_levels": [{"charges": "+2/+1", "above_valence_band_eV": 1.03, "below_conduction_band_eV": 0.53}, {"charges": "+1/0", "above_valence_band_eV": null, "below_conduction_band_eV": null}]}, "structure": {"cell": {"a": 15.686, "b": 3.719, "c": 9.623, "beta": 117.78}, "sites": [["Y", "4i", 0.2227, 0, 0.3284], ["Y", "4i", 0.4745, 0, 0.6688], ["Ti", "2a", 0, 0, 0], ["O", "4i", 0.0519, 0, 0.2223], ["O", "4i", 0.3173, 0, 0.59], ["Se", "4i", 0.1162, 0, 0.6332], ["Se", "4i", 0.3774, 0, 0.9837]], "relaxed_in": "r²SCAN", "starting_structure": "a guess, made by putting other elements into another crystal's structure, and relaxing or resizing it with learned potentials"}, "ground_state": {"method": "r²SCAN", "program": "our DFT code", "energy_above_hull_meV_per_atom": 0, "magnetic_order": "none"}, "notes_on_the_results": {"notes": ["By its imaginary polar vibration the perfect crystal would distort at 0 K, and these numbers are for the undistorted form.", "VASP then ran DD-RSH-CAM on two of the defect's structures and on the perfect cell, with the atoms held. Those are the states that were stable in r²SCAN or might become so, and the hybrid hasn't tested any other charge. The valence-band top is the perfect cell's highest level, moved by r²SCAN's step from its k-point to the true top, and the gap of 1.6 eV is DD-RSH-CAM's by our DFT code. DD-RSH-CAM's share of exact exchange falls from 100% at short range to 13% at long range, which is the inverse of the crystal's electronic permittivity, and is half way between at 0.4 Å. Where a band edge is made of d levels whose shell isn't full, DD-RSH-CAM's gap can be far too wide: by 1 to 3 eV in the monoxides from MnO to NiO (Liu et al., 2020, J. Phys.: Condens. Matter 32, 015502). In our tests it is 0.7 eV too wide in TiO₂, whose shell is empty, and in LiCoO₂, whose cobalt has no moment, it is 6.5 eV where HSE06 gives 4.2. Our DFT code then ran each of VASP's DD-RSH-CAM supercells again, with its own PAW files, starting from VASP's spins, and sought no other spin. The hybrid's energies and forces, the potentials for its size corrections and the perfect cell's levels are all our DFT code's. VASP's runs give only the shapes and heights of the defect's orbitals, which decide whether a state counts, and the atoms' shares of the spin.", "As the Fermi level rises through the gap, the defect's charge goes from +2 to +1, then 0. (+2/+1) lies 1.03 eV above the valence-band top and 0.53 eV below the conduction-band bottom. (+1/0) isn't settled: at a charge of 0, a further electron may well be held like the one before it, but this method can't show by how much. It isn't known whether the defect can turn negative.", "Counting from the valence-band top, the study from r²SCAN's energies, in HSE06's gap of 1.2 eV, has (+2/+1) shallow, about 0.013 eV from the conduction-band bottom by a hydrogen-like model; (+1/0) shallow, under 0.01 eV from the conduction-band bottom by a hydrogen-like model.", "At a charge of +2, its 4 nearest Y (at first 2.22 to 2.25 Å away) move about 0.25 Å outwards. At a charge of +1, with one unpaired electron and 86% of the atoms' spin on one Ti, its 4 nearest Y (at first 2.22 to 2.25 Å away) move about 0.25 Å outwards.", "At a charge of +1, DD-RSH-CAM leaves a force of 1.0 eV/Å, net of any in the perfect cell, on an atom, so that state might gain up to some tenths of an eV by relaxing.", "The remaining notes are on the crystal's structure and ground state.", "At its size, the gap in r²SCAN is typically 20 to 40% too narrow, by our tests, and can be under half the real one."]}, "run_times": {"this_property": ["Our DFT code, r²SCAN DFPT permittivity and Born charges with their ground state (13 atoms, 160 k-points, 810-point k-mesh for the density and further k-points of its own for the field's response): 6.5 min on 16 vCPUs (AMD EPYC).", "Our DFT code, RPA@r²SCAN dielectric matrix at one q-point with its ground state (13 atoms, 3 k-points, 1,036 empty bands, 150 eV screening cutoff): 23 s on 16 vCPUs (AMD EPYC).", "Our DFT code, DD-RSH-CAM single point (13 atoms, 81 k-points): 4.7 min on 16 vCPUs (AMD EPYC).", "Our DFT code, DD-RSH-CAM's screened stand-in single point with band energies (13 atoms, 81 k-points, bands at 5 k-points): 4.9 min on 16 vCPUs (AMD EPYC).", "Our DFT code, r²SCAN single point (13 atoms, 48 k-points): 14 s on 4 vCPUs (AMD EPYC).", "Our DFT code, HSE06 single point with band energies (13 atoms, 81 k-points, bands at 5 k-points): 4.1 min on 16 vCPUs (AMD EPYC).", "Our DFT code, r²SCAN single point with band energies (13 atoms, 81 k-points, bands at 4 k-points): 12 s on 4 vCPUs (AMD EPYC).", "Our DFT code, r²SCAN DFPT Γ-point phonons, permittivity and Born charges with their ground state (13 atoms, 160 k-points, 810-point k-mesh for the density and further k-points of its own for the field's response): 7.6 min on 16 vCPUs (AMD EPYC).", "pydefect, finite-size charge corrections, 9 runs: 2 to 5 s each on 4 vCPUs (AMD EPYC), summing to 29 s.", "Our DFT code, DD-RSH-CAM single point of a supercell, 3 runs (1 k-point): from 6.5 min (52 atoms) to 12 min (51 atoms, spin-polarised) on 4 vCPUs (Intel Xeon), summing to 28 min.", "Its runs, timed or not, include those on the perfect crystal, and the semilocal search for the defect's structures."]}}